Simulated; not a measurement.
{"title": "Cd dissolved in ZrB₂", "series": ["Cd in conducting borides, oxides and phosphides, between the sites", "Cd in conducting borides, oxides and phosphides, on a metal's site", "Cd in conducting borides, oxides and phosphides, on a non-metal's site", "Guests in ZrB₂, between the sites", "Guests in ZrB₂, on the B site", "Guests in ZrB₂, on the Zr site"], "method": "Plane-wave PAW DFT in our DFT code, in a neutral periodic cell of the ideal crystal, of fixed size, at 0 K, with no zero-point energy or spin–orbit coupling. The learned potential PET-OMat-S 1.0 proposed starting structures, and gives none of the values. r²SCAN relaxed them with quicker settings: a 2×2×2 k-mesh, a smearing of 0.2 eV, coarser grids, larger cores for a host's late metals, and plane waves that fade out around 390 eV. r²SCAN's energies are single points at those structures, on a 5×5×5 mesh (interpolated from a coarser one) with that cutoff at 390 eV and a search for lower electronic and magnetic states, and are extrapolated from a smearing of 0.1 eV to none. PBEsol, RPBE and optB86b-vdW gave single points on the coarse mesh, with spin only where r²SCAN has moments and with those structures stretched to each one's own lattice, and take r²SCAN's correction for the mesh.", "definitions": "A solution energy is that of putting one guest atom in the crystal, and is positive where that costs energy. The guest comes from hexagonal close-packed Cd. A removed host atom goes to a reservoir at either of two limits. Each is where the host meets that pure element (hexagonal close-packed Zr; α-rhombohedral B) or, if that comes first, where the other element's vacancies cost nothing. Each method has its own limits, which are named as in r²SCAN. These are outer bounds, which ignore antisites, the host's other compounds and any that the guest would form. A relaxation volume is by how much the defect would swell the crystal at a fixed shape (which the bulk modulus also assumes), from the cell's pressure. The strain energy is roughly what that swelling would take off the solution energy, and hasn't been taken off. A route's highest saddle includes the making of any vacancy, and so is its activation energy in equilibrium, along its easiest direction. Routes and sites that aren't listed aren't compared, and may be lower.", "known_errors": "These solution energies haven't been checked against measurements. Interstitials' barriers in compounds haven't been checked against measurements. In compounds, activation energies were on average 51% off the measured ones, and 9 of 10 were too high. That misses our mark for the values. In tests, a final mesh 1.6 times as dense moved 9 solution energies by 0.03 eV on average (0.9% of their size, and 0.06 eV at most). Cells of twice the size moved 15 solution energies by 0.05 eV on average (1.4% of their size, and 0.19 eV at most). VASP in our DFT code's place moved 9 solution energies by 0.01 eV on average (0.3% of their size, and 0.03 eV at most).", "doubts": ["Some of these results are doubtful; see the notes after them."], "host": {"name": "ZrB₂", "structure": "AlB₂ type", "space_group": "P6/mmm (191)", "r²SCAN lattice constants, Å": [3.168, 3.168, 3.551], "r²SCAN bulk modulus, GPa": 243, "supercell": "192 sites, at least 12.67 Å from their images", "formation energy, eV per atom": {"r²SCAN": -1.07, "PBEsol": -1.08, "RPBE": -1.0, "optB86b-vdW": -1.05}, "r²SCAN mean Bader charges, e": {"Zr": 1.65, "B": -0.83}, "r²SCAN chemical potentials, in eV from the pure elements'": {"Zr-rich": {"Zr": 0.0, "B": -1.6}, "B-rich": {"Zr": -3.2, "B": 0.0}}}, "sites": {"on the Zr site": {"solution energy, eV": {"against pure Zr": {"r²SCAN": 5.59, "PBEsol": 5.67, "RPBE": 5.52, "optB86b-vdW": 5.58}, "Zr-rich": {"r²SCAN": 5.59, "PBEsol": 5.67, "RPBE": 5.52, "optB86b-vdW": 5.58}, "B-rich": {"r²SCAN": 2.4, "PBEsol": 2.42, "RPBE": 2.53, "optB86b-vdW": 2.42}}, "agreement": "r²SCAN, PBEsol, RPBE and optB86b-vdW put its value against pure Zr from 5.52 to 5.67 eV, a spread of 3% of r²SCAN's value.", "in r²SCAN": {"guest's nearest atoms' distances, Å": {"B": [2.58, 2.58, 2.58, 2.58, 2.58, 2.58, 2.58, 2.58, 2.58, 2.58, 2.58, 2.58], "Zr": [3.15, 3.15, 3.15, 3.15, 3.15, 3.15]}, "guest's Bader charge, e": 0.74, "guest's Bader volume, Å³": 13.1, "guest's moment, μB": 0.0, "relaxation volume, Å³": 1.9, "those distances in the perfect crystal, Å": {"B": [2.55, 2.55, 2.55, 2.55, 2.55, 2.55, 2.55, 2.55, 2.55, 2.55, 2.55, 2.55], "Zr": [3.17, 3.17, 3.17, 3.17, 3.17, 3.17]}, "guest's distance from the site, Å": 0.0, "largest move of a host atom, Å": 0.04, "strain energy of the fixed cell, eV": 0.0, "atoms around the guest (x y z from it, Å)": "B -1.59 -0.92 -1.81; B -1.59 -0.92 1.82; B 0.00 -1.84 -1.81; B -1.59 0.92 -1.81; B 0.00 -1.84 1.82; B 0.00 1.84 -1.81; B -1.59 0.92 1.82; B 1.59 0.92 -1.81; B 1.59 -0.92 -1.81; B 0.00 1.84 1.81; B 1.59 -0.92 1.82; B 1.59 0.92 1.81; Zr -1.57 -2.73 0.00; Zr -3.15 0.00 0.00; Zr 1.58 2.73 0.00; Zr 1.58 -2.73 0.00; Zr -1.57 2.73 0.00; Zr 3.15 0.00 0.00"}}, "on the B site": {"solution energy, eV": {"against pure B": {"r²SCAN": 6.34, "PBEsol": 6.25, "RPBE": 6.42, "optB86b-vdW": 6.27}, "Zr-rich": {"r²SCAN": 4.74, "PBEsol": 4.63, "RPBE": 4.93, "optB86b-vdW": 4.7}, "B-rich": {"r²SCAN": 6.34, "PBEsol": 6.25, "RPBE": 6.42, "optB86b-vdW": 6.27}}, "agreement": "r²SCAN, PBEsol, RPBE and optB86b-vdW put its value against pure B from 6.25 to 6.42 eV, a spread of 3% of r²SCAN's value.", "in r²SCAN": {"guest's nearest atoms' distances, Å": {"B": [2.09, 2.09, 2.09], "Zr": [2.67, 2.67, 2.67, 2.67, 2.67, 2.67]}, "guest's Bader charge, e": -0.76, "guest's Bader volume, Å³": 15.6, "guest's moment, μB": 0.0, "relaxation volume, Å³": 17.8, "those distances in the perfect crystal, Å": {"B": [1.83, 1.83, 1.83]}, "guest's distance from the site, Å": 0.0, "largest move of a host atom, Å": 0.27, "strain energy of the fixed cell, eV": 0.12, "atoms around the guest (x y z from it, Å)": "B 1.81 1.05 0.00; B 0.00 -2.09 0.00; B -1.81 1.05 0.00; Zr 1.65 -0.96 -1.86; Zr 1.65 -0.96 1.86; Zr 0.00 1.91 1.86; Zr -1.65 -0.96 -1.86; Zr 0.00 1.91 -1.86; Zr -1.65 -0.96 1.86; B 3.22 0.02 0.00; B 1.59 -2.79 0.00; B -1.60 -2.80 0.00; B 1.62 2.78 0.00; B -3.22 0.02 0.00; B -1.62 2.78 0.00"}}, "added, as an interstitial": {"solution energy, eV": {"r²SCAN": 10.82, "PBEsol": 10.8, "RPBE": 10.74, "optB86b-vdW": 10.65}, "agreement": "r²SCAN, PBEsol, RPBE and optB86b-vdW put it from 10.65 to 10.82 eV, a spread of 2% of r²SCAN's value.", "in r²SCAN": {"form": "The guest is on a site of B, 0.03 Å from its centre. Empty or shared site: B (1.8 Å from the guest). An atom of B (2.2 Å from the guest) lies off the sites, 1.44 Å from an atom of B. An atom of B (2.2 Å from the guest) lies off the sites, 1.44 Å from an atom of B.", "guest's nearest atoms' distances, Å": {"B": [2.1, 2.11, 2.16, 2.16], "Zr": [2.68, 2.68, 2.71, 2.71, 2.71, 2.71]}, "guest's moment, μB": 0.0, "relaxation volume, Å³": 30.3, "atoms around the guest (x y z from it, Å)": "B -1.82 -1.05 0.00; B 0.00 2.11 0.00; B 2.13 -0.40 0.00; B 1.41 -1.64 0.00; Zr -1.66 0.96 -1.86; Zr -1.66 0.96 1.86; Zr -0.07 -1.95 -1.88; Zr -0.07 -1.95 1.88; Zr 1.65 1.04 1.88; Zr 1.65 1.04 -1.88; B -3.22 -0.01 0.00; B -1.60 2.80 0.00; B -1.67 -2.80 0.00; B 1.59 2.84 0.00; B 1.46 -3.14 0.00; B 3.45 0.31 0.00", "strain energy of the fixed cell, eV": 0.35}}}, "compared": {"Zr-rich": {"lowest of these sites": {"r²SCAN": "B site", "PBEsol": "B site", "RPBE": "B site", "optB86b-vdW": "B site"}, "each route's highest saddle over the guest on its lowest site, eV": {"as an interstitial": {"r²SCAN": 10.96, "PBEsol": 10.81, "RPBE": 10.54, "optB86b-vdW": 10.68}, "by Zr vacancies": {"r²SCAN": 11.16, "PBEsol": 11.94, "RPBE": 10.54, "optB86b-vdW": 11.31}}, "lowest of these routes": {"r²SCAN": "as an interstitial", "PBEsol": "as an interstitial", "RPBE": "by Zr vacancies", "optB86b-vdW": "as an interstitial"}}, "B-rich": {"lowest of these sites": {"r²SCAN": "Zr site", "PBEsol": "Zr site", "RPBE": "Zr site", "optB86b-vdW": "Zr site"}, "each route's highest saddle over the guest on its lowest site, eV": {"as an interstitial": {"r²SCAN": 13.31, "PBEsol": 13.02, "RPBE": 12.94, "optB86b-vdW": 12.96}, "by Zr vacancies": {"r²SCAN": 7.1, "PBEsol": 7.65, "RPBE": 6.96, "optB86b-vdW": 7.27}}, "lowest of these routes": {"r²SCAN": "by Zr vacancies", "PBEsol": "by Zr vacancies", "RPBE": "by Zr vacancies", "optB86b-vdW": "by Zr vacancies"}}}, "notes_on_the_results": {"doubts": ["In r²SCAN the guest and a vacancy on the Zr sites still repel by 0.30 eV when 5.49 Å apart. If that comes from the cell's size, that site's solution, binding and activation energies are off by up to as much.", "The route as an interstitial has doubts, which its own record lists.", "The route by Zr vacancies has doubts, which its own record lists."]}, "run_times": ["r²SCAN relaxation of the perfect supercell, in our DFT code (192 atoms): 78 s on 16 vCPUs (AMD EPYC).", "r²SCAN single points at the full cutoff, on the fine mesh with a search for lower electronic states, and on the coarse mesh, in our DFT code (192 atoms): 706 s on 16 vCPUs (Intel Xeon).", "single points in PBEsol, RPBE, optB86b-vdW, in our DFT code (192 atoms): 275 s on 8 vCPUs (AMD EPYC).", "relaxations of a reference crystal or molecule in each functional, in our DFT code, 8 runs (2 to 36 atoms): 6 to 49 s each on 8 vCPUs (AMD EPYC, AMD EPYC 9755, Intel Xeon 6975P-C).", "a search for single sites' forms with the learned potential PET-OMat-S 1.0, which only proposes structures, 2 runs (192 atoms): 107 to 119 s each on 4 vCPUs (Intel Xeon).", "r²SCAN relaxations of one site, in our DFT code, 2 runs (192 atoms): 148 to 194 s each on 8 vCPUs (AMD EPYC 9755).", "r²SCAN single points at the full cutoff, on the fine mesh with a search for lower electronic states, and on the coarse mesh, in our DFT code, 8 runs (192 to 193 atoms): 30 to 52 s each on one H100.", "single points in PBEsol, RPBE, optB86b-vdW, in our DFT code, 3 runs (192 to 193 atoms): 16 to 34 s each on one H100.", "a search for forms and paths with the learned potential PET-OMat-S 1.0, which only proposes structures (193 atoms): 6,187 s on 8 vCPUs (AMD EPYC).", "a stretch of the search for the lowest path, which is many r²SCAN relaxations and elastic bands, in our DFT code, 3 runs (193 atoms): 396 to 2,721 s each on one H100.", "a search for forms and paths with the learned potential PET-MAD-S 1.6, which only proposes structures (193 atoms): 11,113 s on 8 vCPUs (Intel Xeon)."]}